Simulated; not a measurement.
{"formula": "PtCu2Au2", "space_group": "Cmmm", "property": "electric field gradients and quadrupole couplings", "method": {"name": "r²SCAN", "program": "dft", "known_error": "These runs use's own PAW data, which differ from the ground state's."}, "notes": ["The gradients are for atoms at rest. Vzz is the tensor's principal value of largest size. A coupling is the size of eQVzz/h, for the isotope's tabulated quadrupole moment Q (Stone, IAEA, INDC(NDS)-0833, 2021).", "Spin–orbit coupling is left out, which can move the gradients at and beside Pt and Au. In our tests it moved some heavy elements' by next to nothing, and Bi's in Bi₂Se₃ by over half.", "We haven't compared a gradient at Pt with measurement, so the known error doesn't cover it."], "caution": "Some of these results are doubtful; see the notes after them.", "values": {"sites": {"Pt": {"Vzz_1e21_V_per_m2": 7.67, "asymmetry": 0.06}, "Cu": {"Vzz_1e21_V_per_m2": -0.46, "asymmetry": 0.27, "isotope": "63Cu", "quadrupole_coupling_size_MHz": 2.47, "highest_NQR_line_MHz": 1.25}, "Au": {"Vzz_1e21_V_per_m2": -4.28, "asymmetry": 0.68, "Vzz_axis": "along a (towards a neighbouring Au)", "isotope": "197Au", "quadrupole_coupling_size_MHz": 56.6, "highest_NQR_line_MHz": 30.4}}}, "structure": {"cell": {"a": 2.805, "b": 19.158, "c": 2.791}, "sites": [["Pt", "2a", 0, 0, 0], ["Cu", "4j", 0, 0.4101, 0.5], ["Au", "4i", 0, 0.1851, 0]], "relaxed_in": "r²SCAN", "starting_structure": "a calculated one from the Alexandria database"}, "ground_state": {"method": "r²SCAN", "program": "dft", "energy_above_hull_meV_per_atom": 16, "magnetic_order": "none"}, "notes_on_the_results": {"notes": ["By Löwdin's projections in the DFT code, Au's d orbitals hold 9.76 electrons, and dxy + dx²−y² − (dxz + dyz)/2 − dz² is +0.01, with z along the axis of Vzz. These counts move charge from anions to cations, so they compare only between sites with like neighbours, and to about 0.03 electron. A positive imbalance makes Vzz more positive, but uneven p orbitals, which aren't counted, often outweigh it.", "The gradient at Pt is what is left of large parts that cancel.", "The gradient at Au is less sure than the known error says. Those of linear gold(I) were 11 to 38% too small, and those of square-planar gold(III) up to 1.9 mm/s off, most of all where the measured one is near zero.", "At Pt and Cu, a coarser mesh of k-points may change the gradient by up to a quarter, or by 0.04 × 10²¹ V/m² where it is small.", "The remaining notes are on the crystal's structure and ground state.", "Another structure of this formula, one from our own calculations in space group I4/mmm, lies 16 meV per atom below the crystal."]}, "run_times": {"this_property": ["r²SCAN single point with electric field gradients (5 atoms, 5,040 k-points): 48 s on 4 vCPUs (Intel Xeon).", "r²SCAN single point with electric field gradients on a coarser k-mesh as a check (5 atoms, 2,736 k-points): 47 s on 4 vCPUs (Intel Xeon).", "r²SCAN single point (5 atoms, 1,134 k-points): 28 s on 4 vCPUs (AMD EPYC).", "Together these used 8.2 vCPU-minutes."]}}